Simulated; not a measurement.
{"material": "Mg₃La on c-BN(110)", "family": "contacts to nitride semiconductors", "design": {"semiconductor": "c-BN", "face": "(110)", "contact": "Mg3La"}, "name": "Mg₃La on c-BN(110)", "semiconductor": "c-BN", "semiconductor_face": "(110)", "contact": "Mg3La", "contact_structure": "relaxed from COD 1539226", "contact_space_group": "Fm-3m", "spin": "none, so any magnetic order is left out", "terminating_element": null, "segregated_element": null, "method": "Periodic cells of alternating semiconductor and contact, each with two interfaces and its own orientation of the contact, which takes the strain. The learned potential PET-MAD chose each cell's endings and arrangement. Our DFT code then relaxed all but the semiconductor's middle in r²SCAN (PAW, 480 eV). A barrier joins r²SCAN's Fermi level to the bulk's HSE06 band edges through the electrostatic potential in that middle, with spin–orbit coupling in the valence edge. It and the interface energy are means of the cell's two interfaces. The interface energy is against the bulk semiconductor and the strained contact, whose strain energy is the learned potential's, at the chemical potentials given, which are in the middle of any range that is left free, and against the pure element for any added atoms. That with no reservoir has each cell at the potentials that favour it least, of those that the two crystals allow. A relaxation has settled once its forces are under 0.12 eV/Å and the next step promises under 0.03 eV, or once they are under 0.35 eV/Å and two steps have gained under 0.03 eV.", "check_against_measurements": {"summary": "This method failed its comparison with measurements on such contacts. Against published electron barriers of 13 contacts on GaN and AlN, it was 1.16 eV off (root mean square), though studies of n-type and p-type layers differ by more than that among themselves. Within one study, the difference between two contacts was 1.00 eV off, which is worse than the 0.42 eV of predicting none. AlGaN₂, BN, most compounds and interface energies are unchecked. That comparison came before the search was made to favour stoichiometric faces, and a rerun of most of its cases was still worse than predicting none. The calculated gaps of GaN and AlN are 3.15 and 5.61 eV, against a measured 3.43 (Liu et al., MRS Proceedings) and 6.02 (Physical Review B 82, 075208, 2010). So these values are this method's, and aren't known to be a real contact's.", "properties": {}}, "notes": ["every interface is clean and at 0 K; the search lets the outer 3 to 4 Å of each crystal mix, which for a reactive metal can take up most or all of the contact, as that may be only 11 Å thick", "the search is short and can miss the lowest arrangement, and the barriers have no image lowering or band bending", "the k-mesh is shifted to leave out the zone's centre, so states at a band's very edge aren't sampled; a negative barrier means that the Fermi level lies in the band, and its size is rough", "VASP supplied the band edges' small steps from the k-mesh to the true extrema, and the spin–orbit shift", "in choosing the cells, any more or less N than a stoichiometric face has was priced at whichever end of the semiconductor's range of chemical potentials favours it least"], "electron_barrier_eV": 2.27, "hole_barrier_eV": 3.51, "hse06_band_gap_eV": 5.78, "interface_energy_J_per_m2": 2.69, "interface_energy_with_no_reservoir_J_per_m2": 2.98, "values_are": "means over the cells", "cells_without_a_result": 0, "barrier_standard_error_eV": 0.16, "barrier_standard_error_is": "from the 0.27 eV by which such a contact's cells usually scatter", "chemical_potentials_against_the_elements_eV": {"B": -1.32, "N": -1.32, "Mg": -0.1, "La": -0.31}, "cells": [{"contact_face": "(100)", "contact_strains_percent": [2.2, -3.7], "area_angstrom2": 55.4, "formula": "B96La8Mg20N96", "electron_barrier_eV": 2.21, "hole_barrier_eV": 3.57, "interface_energy_J_per_m2": 2.84, "k_mesh": [4, 4, 1], "largest_force_eV_per_angstrom": 0.189, "relaxation_settled": true, "thickest_mixed_layer_angstrom": 0.0, "contact_atoms": 28, "contact_atoms_over_3.6_angstrom_from_the_semiconductors": 20, "structure_from_the_learned_potential": {"lattice_angstrom": [[0.0, 7.227, 0.0], [-7.665, 0.0, 0.0], [-1.283, -1.816, 35.053]], "species": ["Mg", "Mg", "Mg", "Mg", "Mg", "Mg", "La", "La", "N", "N", "N", "N", "N", "N", "B", "B", "B", "B", "B", "B", "N", "N", "N", "N", "N", "N", "B", "B", "B", "B", "B", "B", "N", "N", "N", "N", "N", "N", "B", "B", "B", "B", "B", "B", "N", "N", "N", "N", "N", "N", "B", "B", "B", "B", "B", "B", "N", "N", "N", "N", "N", "B", "N", "B", "B", "B", "B", "B", "N", "N", "N", "N", "N", "N", "B", "B", "B", "B", "B", "B", "N", "N", "N", "N", "N", "N", "B", "B", "B", "B", "B", "B", "N", "N", "N", "N", "N", "N", "B", "B", "B", "B", "B", "B", "N", "N", "N", "N", "N", "N", "B", "B", "B", "B", "B", "B", "N", "N", "N", "N", "N", "N", "B", "B", "B", "B", "B", "B", "N", "N", "N", "N", "N", "N", "B", "B", "B", "B", "B", "B", "B", "B", "B", "B", "B", "B", "N", "N", "N", "N", "N", "N", "B", "B", "B", "B", "B", "B", "N", "N", "N", "N", "N", "N", "B", "B", "B", "B", "B", "B", "N", "N", "N", "N", "N", "N", "B", "B", "B", "B", "B", "B", "N", "N", "N", "N", "N", "N", "B", "B", "B", "B", "B", "B", "N", "N", "N", "N", "N", "N", "La", "La", "Mg", "Mg", "Mg", "Mg", "Mg", "Mg", "La", "La", "Mg", "Mg", "Mg", "Mg", "Mg", "Mg", "La", "La", "Mg", "Mg"], "cartesian_positions_angstrom": [[-7.646, 1.536, -13.876], [-7.633, 5.145, -13.876], [-3.796, 1.534, -13.747], [-3.81, 5.148, -13.746], [-5.638, 3.352, -12.069], [-1.968, 6.973, -12.065], [-5.874, 6.938, -11.859], [-1.736, 3.325, -11.85], [-5.131, 2.59, -9.653], [-2.528, 6.203, -9.654], [-0.024, 2.593, -9.603], [-7.639, 6.22, -9.606], [-5.104, 6.209, -9.57], [-2.56, 2.602, -9.572], [-3.808, 5.546, -9.355], [-3.85, 1.937, -9.359], [-6.401, 1.922, -9.361], [-1.256, 5.538, -9.362], [-1.284, 1.91, -9.324], [-6.385, 5.528, -9.324], [-3.83, 4.45, -8.339], [-3.829, 0.843, -8.346], [-1.274, 0.827, -8.328], [-6.384, 0.842, -8.328], [-6.389, 4.442, -8.33], [-1.272, 4.458, -8.329], [-2.55, -0.033, -8.306], [-5.113, 3.58, -8.304], [-7.654, 7.194, -8.291], [-0.006, 3.578, -8.296], [-5.102, -0.03, -8.276], [-2.553, 3.582, -8.272], [-2.557, 6.294, -7.041], [-7.662, 6.29, -7.028], [-5.104, 2.68, -7.038], [-5.106, 6.29, -7.024], [-2.553, 2.683, -7.016], [-0.002, 2.679, -7.028], [-3.83, 5.4, -6.978], [-6.385, 1.79, -6.983], [-3.827, 1.79, -6.984], [-1.277, 5.402, -6.981], [-1.278, 1.784, -6.972], [-6.385, 5.4, -6.976], [-6.382, 0.887, -5.747], [-3.83, 0.884, -5.754], [-1.275, 0.879, -5.745], [-3.831, 4.498, -5.747], [-1.281, 4.5, -5.746], [-6.384, 4.497, -5.746], [-5.104, 3.6, -5.728], [-2.554, -0.016, -5.729], [-7.659, -0.016, -5.725], [-0.002, 3.602, -5.723], [-2.555, 3.601, -5.718], [-5.104, -0.016, -5.725], [-5.107, 2.703, -4.474], [-0.0, 2.7, -4.471], [-2.555, 2.708, -4.467], [-2.554, 6.32, -4.472], [0.004, 6.317, -4.469], [-6.383, 1.805, -4.452], [-5.108, 6.318, -4.469], [-1.282, 1.805, -4.454], [-3.827, 1.805, -4.457], [-1.276, 5.42, -4.453], [-6.384, 5.418, -4.45], [-3.83, 5.419, -4.453], [-1.278, 4.517, -3.194], [-1.278, 0.903, -3.194], [-6.387, 4.517, -3.194], [-6.387, 0.903, -3.194], [-3.832, 4.517, -3.194], [-3.832, 0.903, -3.194], [0.0, 0.0, -3.194], [0.0, 3.613, -3.194], [-5.11, 0.0, -3.194], [-5.11, 3.613, -3.194], [-2.555, 0.0, -3.194], [-2.555, 3.613, -3.194], [0.0, 6.323, -1.916], [0.0, 2.71, -1.916], [-5.11, 6.323, -1.916], [-5.11, 2.71, -1.916], [-2.555, 6.323, -1.916], [-2.555, 2.71, -1.916], [-6.387, 1.807, -1.916], [-6.387, 5.42, -1.916], [-3.832, 1.807, -1.916], [-3.832, 5.42, -1.916], [-1.278, 1.807, -1.916], [-1.278, 5.42, -1.916], [-6.387, 0.903, -0.639], [-6.387, 4.517, -0.639], [-3.832, 0.903, -0.639], [-3.832, 4.517, -0.639], [-1.278, 0.903, -0.639], [-1.278, 4.517, -0.639], [-5.11, 3.613, -0.639], [-5.11, 7.227, -0.639], [-2.555, 3.613, -0.639], [-2.555, 7.227, -0.639], [0.0, 3.613, -0.639], [0.0, 7.227, -0.639], [-5.11, 2.71, 0.639], [-5.11, 6.323, 0.639], [-2.555, 2.71, 0.639], [-2.555, 6.323, 0.639], [-7.665, 2.71, 0.639], [-7.665, 6.323, 0.639], [-3.832, 5.42, 0.639], [-3.832, 1.807, 0.639], [-1.278, 5.42, 0.639], [-1.278, 1.807, 0.639], [-6.387, 5.42, 0.639], [-6.387, 1.807, 0.639], [-3.832, 4.517, 1.916], [-3.832, 0.903, 1.916], [-1.278, 4.517, 1.916], [-1.278, 0.903, 1.916], [-6.387, 4.517, 1.916], [-6.387, 0.903, 1.916], [-2.555, 0.0, 1.916], [-2.555, 3.613, 1.916], [0.0, 0.0, 1.916], [0.0, 3.613, 1.916], [-5.11, 0.0, 1.916], [-5.11, 3.613, 1.916], [-2.555, 6.323, 3.194], [-2.555, 2.71, 3.194], [0.0, 6.323, 3.194], [0.0, 2.71, 3.194], [-5.11, 6.323, 3.194], [-5.11, 2.71, 3.194], [-1.278, 1.807, 3.194], [-1.278, 5.42, 3.194], [-6.387, 1.807, 3.194], [-6.387, 5.42, 3.194], [-3.832, 1.807, 3.194], [-3.832, 5.42, 3.194], [-7.669, -0.004, 4.454], [-2.555, 3.612, 4.448], [-0.004, 3.613, 4.448], [-5.11, 3.61, 4.456], [-5.114, -0.002, 4.454], [-2.552, 0.001, 4.453], [-1.276, 0.904, 4.473], [-3.834, 4.512, 4.47], [-6.389, 4.511, 4.475], [-3.836, 0.898, 4.476], [-1.28, 4.514, 4.47], [-6.394, 0.899, 4.47], [-1.273, 1.806, 5.724], [-3.832, 1.801, 5.729], [-6.383, 5.41, 5.728], [-1.28, 5.407, 5.724], [-3.827, 5.417, 5.719], [-6.384, 1.796, 5.723], [0.008, 2.701, 5.748], [-7.665, 6.297, 5.743], [-2.556, 2.697, 5.745], [-5.11, 6.308, 5.755], [-2.55, 6.313, 5.749], [-5.11, 2.695, 5.755], [-2.556, 3.599, 6.972], [-0.005, -0.021, 6.969], [-7.665, 3.61, 6.982], [-2.552, -0.006, 6.979], [-5.114, -0.008, 6.983], [-5.11, 3.61, 6.979], [-6.395, 0.878, 7.02], [-3.83, 4.497, 7.017], [-1.285, 4.494, 7.029], [-1.274, 0.884, 7.025], [-6.385, 4.5, 7.039], [-3.836, 0.88, 7.038], [-3.834, 5.399, 8.274], [-6.389, 1.788, 8.273], [-1.275, 1.79, 8.289], [-1.286, 5.397, 8.294], [-3.835, 1.782, 8.304], [-6.393, 5.406, 8.3], [-2.562, 2.642, 8.323], [-0.005, 2.663, 8.329], [-7.67, 6.261, 8.334], [-2.555, 6.276, 8.325], [-5.107, 6.267, 8.342], [-5.112, 2.658, 8.337], [-2.566, 3.722, 9.322], [-7.66, 0.119, 9.326], [-0.025, 3.742, 9.365], [-2.53, 0.13, 9.36], [-5.086, 0.132, 9.359], [-5.134, 3.752, 9.355], [-6.379, 0.802, 9.568], [-3.841, 4.415, 9.57], [-1.247, 0.812, 9.6], [-1.313, 4.416, 9.602], [-3.806, 0.79, 9.65], [-6.417, 4.412, 9.645], [-3.012, 5.13, 11.852], [-7.151, 1.519, 11.864], [-3.249, 1.548, 12.054], [-6.919, 5.154, 12.058], [-5.086, 6.949, 13.736], [-5.072, 3.34, 13.738], [-1.26, 3.337, 13.871], [-1.247, 6.95, 13.869], [-6.964, 5.13, 15.644], [-3.208, 1.515, 15.648], [-3.185, 5.132, 15.654], [-6.983, 1.518, 15.652], [-5.085, 6.935, 17.521], [-1.25, 3.322, 17.519], [-1.252, 6.932, 17.521], [-5.087, 3.321, 17.52], [-6.968, 1.512, 19.396], [-3.212, 5.123, 19.395], [-3.186, 1.516, 19.392], [-6.986, 5.129, 19.395]]}, "structure_relaxed_in_r2scan": {"lattice_angstrom": [[0.0, 7.227, 0.0], [-7.665, 0.0, 0.0], [-1.276, -1.821, 34.637]], "species": ["Mg", "Mg", "Mg", "Mg", "Mg", "Mg", "La", "La", "N", "N", "N", "N", "N", "N", "B", "B", "B", "B", "B", "B", "N", "N", "N", "N", "N", "N", "B", "B", "B", "B", "B", "B", "N", "N", "N", "N", "N", "N", "B", "B", "B", "B", "B", "B", "N", "N", "N", "N", "N", "N", "B", "B", "B", "B", "B", "B", "N", "N", "N", "N", "N", "B", "N", "B", "B", "B", "B", "B", "N", "N", "N", "N", "N", "N", "B", "B", "B", "B", "B", "B", "N", "N", "N", "N", "N", "N", "B", "B", "B", "B", "B", "B", "N", "N", "N", "N", "N", "N", "B", "B", "B", "B", "B", "B", "N", "N", "N", "N", "N", "N", "B", "B", "B", "B", "B", "B", "N", "N", "N", "N", "N", "N", "B", "B", "B", "B", "B", "B", "N", "N", "N", "N", "N", "N", "B", "B", "B", "B", "B", "B", "B", "B", "B", "B", "B", "B", "N", "N", "N", "N", "N", "N", "B", "B", "B", "B", "B", "B", "N", "N", "N", "N", "N", "N", "B", "B", "B", "B", "B", "B", "N", "N", "N", "N", "N", "N", "B", "B", "B", "B", "B", "B", "N", "N", "N", "N", "N", "N", "B", "B", "B", "B", "B", "B", "N", "N", "N", "N", "N", "N", "La", "La", "Mg", "Mg", "Mg", "Mg", "Mg", "Mg", "La", "La", "Mg", "Mg", "Mg", "Mg", "Mg", "Mg", "La", "La", "Mg", "Mg"], "cartesian_positions_angstrom": [[-7.63, 1.627, -13.789], [-7.68, 5.238, -13.79], [-3.85, 1.635, -13.479], [-3.794, 5.25, -13.479], [-5.706, 3.693, -11.488], [-1.942, 7.309, -11.482], [-5.978, 6.972, -11.684], [-1.667, 3.358, -11.679], [-5.14, 2.645, -9.615], [-2.524, 6.258, -9.614], [-0.015, 2.675, -9.58], [-7.649, 6.287, -9.582], [-5.083, 6.313, -9.52], [-2.579, 2.7, -9.52], [-3.827, 5.579, -9.423], [-3.836, 1.968, -9.424], [-6.422, 1.996, -9.344], [-1.241, 5.609, -9.343], [-1.296, 1.816, -9.585], [-6.368, 5.431, -9.586], [-3.835, 4.512, -8.332], [-3.829, 0.899, -8.333], [-1.279, 0.882, -8.319], [-6.395, 0.895, -8.317], [-6.384, 4.496, -8.32], [-1.268, 4.508, -8.317], [-2.543, 0.018, -8.319], [-5.121, 3.631, -8.319], [-7.668, 7.223, -8.338], [0.005, 3.61, -8.336], [-5.108, 0.006, -8.322], [-2.556, 3.619, -8.324], [-2.557, 6.321, -7.028], [-7.66, 6.32, -7.022], [-5.105, 2.706, -7.028], [-5.112, 6.329, -7.014], [-2.551, 2.718, -7.015], [-0.004, 2.706, -7.021], [-3.841, 5.429, -7.015], [-6.394, 1.814, -7.003], [-3.821, 1.816, -7.014], [-1.27, 5.427, -7.002], [-1.279, 1.802, -7.035], [-6.385, 5.416, -7.035], [-6.388, 0.905, -5.744], [-3.83, 0.905, -5.747], [-1.28, 0.903, -5.748], [-3.835, 4.518, -5.748], [-1.275, 4.518, -5.743], [-6.386, 4.517, -5.748], [-5.111, 3.615, -5.752], [-2.554, 0.002, -5.751], [-7.667, -0.0, -5.753], [0.003, 3.611, -5.752], [-2.554, 3.614, -5.748], [-5.111, -0.001, -5.748], [-5.109, 2.713, -4.472], [-0.001, 2.713, -4.47], [-2.554, 2.714, -4.47], [-2.556, 6.326, -4.472], [0.0, 6.327, -4.472], [-6.388, 1.81, -4.467], [-5.11, 6.327, -4.469], [-1.277, 1.807, -4.47], [-3.831, 1.81, -4.468], [-1.277, 5.424, -4.466], [-6.388, 5.422, -4.47], [-3.834, 5.423, -4.468], [-1.278, 4.517, -3.194], [-1.278, 0.903, -3.194], [-6.387, 4.517, -3.194], [-6.387, 0.903, -3.194], [-3.832, 4.517, -3.194], [-3.832, 0.903, -3.194], [0.0, 0.0, -3.194], [0.0, 3.613, -3.194], [-5.11, 0.0, -3.194], [-5.11, 3.613, -3.194], [-2.555, 0.0, -3.194], [-2.555, 3.613, -3.194], [0.0, 6.323, -1.916], [0.0, 2.71, -1.916], [-5.11, 6.323, -1.916], [-5.11, 2.71, -1.916], [-2.555, 6.323, -1.916], [-2.555, 2.71, -1.916], [-6.387, 1.807, -1.916], [-6.387, 5.42, -1.916], [-3.832, 1.807, -1.916], [-3.832, 5.42, -1.916], [-1.278, 1.807, -1.916], [-1.278, 5.42, -1.916], [-6.387, 0.903, -0.639], [-6.387, 4.517, -0.639], [-3.832, 0.903, -0.639], [-3.832, 4.517, -0.639], [-1.278, 0.903, -0.639], [-1.278, 4.517, -0.639], [-5.11, 3.613, -0.639], [-5.11, 7.227, -0.639], [-2.555, 3.613, -0.639], [-2.555, 7.227, -0.639], [0.0, 3.613, -0.639], [0.0, 7.227, -0.639], [-5.11, 2.71, 0.639], [-5.11, 6.323, 0.639], [-2.555, 2.71, 0.639], [-2.555, 6.323, 0.639], [-7.665, 2.71, 0.639], [-7.665, 6.323, 0.639], [-3.832, 5.42, 0.639], [-3.832, 1.807, 0.639], [-1.278, 5.42, 0.639], [-1.278, 1.807, 0.639], [-6.387, 5.42, 0.639], [-6.387, 1.807, 0.639], [-3.832, 4.517, 1.916], [-3.832, 0.903, 1.916], [-1.278, 4.517, 1.916], [-1.278, 0.903, 1.916], [-6.387, 4.517, 1.916], [-6.387, 0.903, 1.916], [-2.555, 0.0, 1.916], [-2.555, 3.613, 1.916], [0.0, 0.0, 1.916], [0.0, 3.613, 1.916], [-5.11, 0.0, 1.916], [-5.11, 3.613, 1.916], [-2.555, 6.323, 3.194], [-2.555, 2.71, 3.194], [0.0, 6.323, 3.194], [0.0, 2.71, 3.194], [-5.11, 6.323, 3.194], [-5.11, 2.71, 3.194], [-1.278, 1.807, 3.194], [-1.278, 5.42, 3.194], [-6.387, 1.807, 3.194], [-6.387, 5.42, 3.194], [-3.832, 1.807, 3.194], [-3.832, 5.42, 3.194], [-7.665, -0.003, 4.473], [-2.558, 3.61, 4.473], [-0.002, 3.617, 4.466], [-5.107, 3.615, 4.47], [-5.114, 0.002, 4.469], [-2.554, 0.004, 4.466], [-1.274, 0.905, 4.471], [-3.831, 4.521, 4.47], [-6.386, 4.518, 4.471], [-3.835, 0.904, 4.47], [-1.282, 4.517, 4.47], [-6.391, 0.907, 4.469], [-1.278, 1.804, 5.753], [-3.834, 1.809, 5.748], [-6.389, 5.422, 5.748], [-1.278, 5.417, 5.751], [-3.832, 5.417, 5.752], [-6.39, 1.803, 5.751], [-0.001, 2.711, 5.743], [-7.666, 6.322, 5.754], [-2.556, 2.707, 5.754], [-5.111, 6.324, 5.75], [-2.555, 6.323, 5.743], [-5.112, 2.712, 5.752], [-2.555, 3.613, 7.036], [-0.001, 0.0, 7.037], [-7.671, 3.62, 7.003], [-2.552, 0.007, 7.002], [-5.117, 0.011, 7.015], [-5.106, 3.626, 7.016], [-6.389, 0.909, 7.02], [-3.832, 4.521, 7.02], [-1.278, 4.516, 7.023], [-1.279, 0.902, 7.025], [-6.388, 4.519, 7.028], [-3.836, 0.906, 7.027], [-3.836, 5.429, 8.324], [-6.386, 1.816, 8.325], [-1.284, 1.805, 8.34], [-1.274, 5.419, 8.338], [-3.822, 1.826, 8.321], [-6.401, 5.438, 8.323], [-2.56, 2.69, 8.318], [-0.01, 2.703, 8.321], [-7.663, 6.303, 8.32], [-2.548, 6.317, 8.319], [-5.117, 6.32, 8.333], [-5.106, 2.708, 8.334], [-2.575, 3.624, 9.586], [-7.648, 0.011, 9.586], [-0.038, 3.803, 9.347], [-2.521, 0.191, 9.345], [-5.105, 0.161, 9.425], [-5.116, 3.775, 9.426], [-6.363, 0.894, 9.52], [-3.859, 4.509, 9.52], [-1.263, 0.87, 9.585], [-1.295, 4.482, 9.582], [-3.803, 0.841, 9.617], [-6.42, 4.452, 9.618], [-2.946, 5.161, 11.682], [-7.256, 1.548, 11.687], [-3.221, 1.888, 11.48], [-6.983, 5.499, 11.487], [-5.077, 7.048, 13.485], [-5.123, 3.431, 13.484], [-1.248, 3.424, 13.794], [-1.286, 7.033, 13.796], [-6.942, 5.232, 15.43], [-3.254, 1.62, 15.429], [-3.224, 5.215, 15.476], [-6.975, 1.602, 15.477], [-5.099, 7.038, 17.324], [-1.266, 3.421, 17.324], [-1.265, 7.034, 17.325], [-5.098, 3.424, 17.325], [-6.942, 1.619, 19.218], [-3.254, 5.234, 19.218], [-3.223, 1.599, 19.168], [-6.974, 5.212, 19.169]]}}, {"contact_face": "(100)", "contact_strains_percent": [2.2, -3.7], "area_angstrom2": 55.4, "formula": "B95La8Mg21N96", "electron_barrier_eV": 2.26, "hole_barrier_eV": 3.52, "interface_energy_J_per_m2": 2.79, "rough_electron_barriers_at_the_semiconductors_upper_and_lower_faces_from_the_field_in_its_middle_eV": [2.33, 2.18], "k_mesh": [6, 4, 1], "largest_force_eV_per_angstrom": 0.111, "relaxation_settled": true, "thickest_mixed_layer_angstrom": 0.0, "contact_atoms": 29, "contact_atoms_over_3.6_angstrom_from_the_semiconductors": 20, "structure_from_the_learned_potential": {"lattice_angstrom": [[5.11, 0.0, 0.0], [0.0, 10.84, 0.0], [1.271, -0.225, 35.452]], "species": ["Mg", "Mg", "Mg", "Mg", "Mg", "Mg", "La", "La", "Mg", "N", "N", "N", "N", "N", "N", "B", "B", "B", "B", "B", "B", "N", "N", "B", "B", "N", "N", "N", "B", "B", "B", "N", "B", "N", "N", "N", "N", "N", "B", "N", "B", "B", "B", "B", "B", "N", "N", "B", "B", "N", "B", "N", "B", "N", "B", "B", "N", "N", "N", "N", "B", "B", "N", "B", "N", "B", "N", "B", "B", "N", "N", "N", "N", "N", "N", "B", "B", "B", "B", "B", "B", "N", "N", "N", "N", "N", "N", "B", "B", "B", "B", "B", "B", "N", "N", "N", "N", "N", "N", "B", "B", "B", "B", "B", "B", "N", "N", "N", "N", "N", "N", "B", "B", "B", "B", "B", "B", "N", "N", "N", "N", "N", "N", "B", "B", "B", "B", "B", "B", "N", "N", "N", "N", "N", "N", "B", "B", "B", "B", "B", "B", "B", "B", "N", "N", "B", "B", "B", "N", "N", "N", "N", "B", "B", "N", "B", "B", "B", "N", "N", "N", "N", "N", "B", "B", "B", "B", "B", "B", "B", "N", "N", "N", "N", "N", "N", "B", "B", "B", "N", "B", "B", "N", "N", "N", "N", "N", "B", "B", "B", "B", "B", "B", "B", "N", "N", "N", "N", "N", "N", "La", "Mg", "La", "Mg", "Mg", "Mg", "Mg", "Mg", "La", "La", "Mg", "Mg", "Mg", "Mg", "Mg", "Mg", "La", "La", "Mg", "Mg"], "cartesian_positions_angstrom": [[3.827, 2.59, -14.467], [1.274, 5.185, -14.468], [3.83, 7.996, -14.246], [1.275, 10.39, -14.15], [3.825, 5.212, -12.898], [3.831, 0.019, -12.825], [1.271, 2.937, -11.917], [1.276, 7.199, -11.823], [1.277, 10.742, -11.083], [-0.001, 2.663, -9.593], [2.543, 6.266, -9.608], [0.013, 6.264, -9.612], [2.548, 2.656, -9.596], [0.014, 9.781, -9.608], [2.542, 9.785, -9.61], [1.273, 1.834, -9.51], [3.83, 1.989, -9.401], [1.278, 5.524, -9.401], [3.834, 5.594, -9.382], [1.28, 9.087, -9.32], [3.832, 9.149, -9.339], [3.832, 0.854, -8.375], [3.831, 4.493, -8.363], [2.546, 3.594, -8.341], [0.006, 3.6, -8.337], [1.274, 4.476, -8.343], [1.274, 0.835, -8.328], [3.83, 8.072, -8.315], [0.002, -0.013, -8.286], [2.55, -0.014, -8.29], [2.554, 7.184, -8.274], [1.28, 8.056, -8.286], [0.002, 7.187, -8.276], [2.558, 2.704, -7.047], [-0.008, 2.703, -7.05], [-0.01, 9.918, -7.031], [2.557, 6.292, -7.025], [2.561, 9.918, -7.027], [1.276, 1.804, -7.014], [-0.002, 6.292, -7.026], [3.83, 1.813, -7.006], [3.832, 5.403, -6.996], [1.279, 5.396, -6.994], [3.834, 9.022, -6.977], [1.274, 9.028, -6.967], [3.831, 0.892, -5.764], [1.274, 0.893, -5.754], [0.003, 3.606, -5.747], [2.554, 3.603, -5.746], [3.831, 4.502, -5.755], [2.553, 7.207, -5.734], [1.279, 4.503, -5.746], [0.0, -0.005, -5.738], [3.831, 8.108, -5.748], [2.551, -0.001, -5.734], [0.002, 7.208, -5.734], [1.277, 8.113, -5.738], [2.553, 6.312, -4.473], [-0.002, 2.7, -4.481], [2.556, 2.698, -4.481], [1.278, 1.801, -4.465], [3.833, 1.798, -4.464], [0.002, 9.927, -4.475], [3.835, 5.415, -4.459], [2.555, 9.927, -4.477], [1.277, 5.411, -4.459], [5.113, 6.314, -4.474], [3.834, 9.022, -4.46], [1.28, 9.023, -4.457], [3.832, 4.517, -3.194], [3.832, 8.13, -3.194], [3.832, 0.903, -3.194], [1.278, 4.517, -3.194], [1.278, 8.13, -3.194], [1.278, 0.903, -3.194], [0.0, 7.227, -3.194], [0.0, 0.0, -3.194], [0.0, 3.613, -3.194], [2.555, 7.227, -3.194], [2.555, 0.0, -3.194], [2.555, 3.613, -3.194], [0.0, 6.323, -1.916], [0.0, 9.936, -1.916], [0.0, 2.71, -1.916], [2.555, 6.323, -1.916], [2.555, 9.936, -1.916], [2.555, 2.71, -1.916], [1.278, 9.033, -1.916], [1.278, 1.807, -1.916], [1.278, 5.42, -1.916], [3.832, 9.033, -1.916], [3.832, 1.807, -1.916], [3.832, 5.42, -1.916], [1.278, 8.13, -0.639], [1.278, 0.903, -0.639], [1.278, 4.517, -0.639], [3.832, 8.13, -0.639], [3.832, 0.903, -0.639], [3.832, 4.517, -0.639], [2.555, 0.0, -0.639], [2.555, 3.613, -0.639], [2.555, 7.227, -0.639], [5.11, 0.0, -0.639], [5.11, 3.613, -0.639], [5.11, 7.227, -0.639], [2.555, 9.936, 0.639], [2.555, 2.71, 0.639], [2.555, 6.323, 0.639], [0.0, 9.936, 0.639], [0.0, 2.71, 0.639], [0.0, 6.323, 0.639], [3.832, 1.807, 0.639], [3.832, 5.42, 0.639], [3.832, 9.033, 0.639], [1.278, 1.807, 0.639], [1.278, 5.42, 0.639], [1.278, 9.033, 0.639], [3.832, 0.903, 1.916], [3.832, 4.517, 1.916], [3.832, 8.13, 1.916], [1.278, 0.903, 1.916], [1.278, 4.517, 1.916], [1.278, 8.13, 1.916], [0.0, 3.613, 1.916], [0.0, 7.227, 1.916], [0.0, 0.0, 1.916], [2.555, 3.613, 1.916], [2.555, 7.227, 1.916], [2.555, 0.0, 1.916], [0.0, 2.71, 3.194], [0.0, 6.323, 3.194], [0.0, 9.936, 3.194], [2.555, 2.71, 3.194], [2.555, 6.323, 3.194], [2.555, 9.936, 3.194], [1.278, 5.42, 3.194], [1.278, 9.033, 3.194], [1.278, 1.807, 3.194], [3.832, 5.42, 3.194], [3.832, 9.033, 3.194], [3.832, 1.807, 3.194], [0.001, 7.23, 4.46], [2.557, 7.235, 4.449], [3.835, 8.126, 4.468], [1.276, 8.127, 4.469], [2.554, -0.0, 4.464], [-0.002, 3.615, 4.459], [2.551, 3.608, 4.464], [1.276, 4.512, 4.474], [3.826, 0.898, 4.482], [3.826, 4.506, 4.465], [1.281, 0.897, 4.485], [0.0, 0.002, 4.477], [1.277, 5.412, 5.729], [5.108, 6.314, 5.742], [3.833, 9.035, 5.725], [3.834, 5.407, 5.72], [1.277, 9.038, 5.728], [2.557, 6.313, 5.73], [2.548, 2.703, 5.754], [2.556, 9.93, 5.744], [-0.003, 9.928, 5.752], [-0.002, 2.704, 5.749], [3.83, 1.793, 5.762], [1.273, 1.79, 5.763], [5.108, 7.235, 6.974], [2.55, 7.225, 6.962], [2.558, 3.614, 6.989], [-0.001, 3.606, 6.987], [2.553, 0.011, 6.994], [3.816, 8.105, 7.012], [1.287, 8.108, 7.016], [1.276, 4.515, 7.027], [3.835, 4.515, 7.018], [3.834, 0.886, 7.057], [1.275, 0.888, 7.058], [0.003, 10.82, 7.057], [3.847, 9.066, 8.238], [1.261, 9.062, 8.243], [0.0, 9.838, 8.267], [3.834, 5.414, 8.265], [1.272, 5.418, 8.276], [2.557, 2.702, 8.307], [2.555, 6.278, 8.326], [-0.005, 6.287, 8.324], [-0.004, 2.656, 8.328], [2.552, 9.919, 8.335], [3.837, 1.766, 8.365], [1.271, 1.77, 8.364], [-0.004, 3.736, 9.294], [2.563, 7.377, 9.325], [2.551, 3.765, 9.34], [5.11, 7.358, 9.36], [2.553, 0.242, 9.362], [3.842, 4.434, 9.59], [1.258, 4.43, 9.595], [3.834, 8.025, 9.643], [1.284, 8.013, 9.641], [3.753, 0.957, 9.675], [1.355, 0.96, 9.675], [-0.001, 10.25, 10.764], [2.552, 1.864, 11.33], [5.099, 5.123, 11.773], [2.545, 7.768, 11.985], [5.104, 2.118, 13.32], [2.55, 10.394, 13.513], [5.102, 7.96, 13.599], [2.547, 4.994, 13.682], [2.544, 7.696, 15.451], [2.546, 2.28, 15.324], [5.102, 10.474, 15.457], [5.101, 4.988, 15.431], [2.547, 10.452, 17.205], [2.546, 4.938, 17.205], [5.103, 7.79, 17.345], [5.104, 2.292, 17.35], [5.097, 5.079, 19.082], [5.097, 10.421, 19.175], [2.546, 7.711, 19.18], [2.546, 2.269, 19.145]]}, "structure_relaxed_in_r2scan": {"lattice_angstrom": [[5.11, 0.0, 0.0], [0.0, 10.84, 0.0], [1.276, -0.22, 35.516]], "species": ["Mg", "Mg", "Mg", "Mg", "Mg", "Mg", "La", "La", "Mg", "N", "N", "N", "N", "N", "N", "B", "B", "B", "B", "B", "B", "N", "N", "B", "B", "N", "N", "N", "B", "B", "B", "N", "B", "N", "N", "N", "N", "N", "B", "N", "B", "B", "B", "B", "B", "N", "N", "B", "B", "N", "B", "N", "B", "N", "B", "B", "N", "N", "N", "N", "B", "B", "N", "B", "N", "B", "N", "B", "B", "N", "N", "N", "N", "N", "N", "B", "B", "B", "B", "B", "B", "N", "N", "N", "N", "N", "N", "B", "B", "B", "B", "B", "B", "N", "N", "N", "N", "N", "N", "B", "B", "B", "B", "B", "B", "N", "N", "N", "N", "N", "N", "B", "B", "B", "B", "B", "B", "N", "N", "N", "N", "N", "N", "B", "B", "B", "B", "B", "B", "N", "N", "N", "N", "N", "N", "B", "B", "B", "B", "B", "B", "B", "B", "N", "N", "B", "B", "B", "N", "N", "N", "N", "B", "B", "N", "B", "B", "B", "N", "N", "N", "N", "N", "B", "B", "B", "B", "B", "B", "B", "N", "N", "N", "N", "N", "N", "B", "B", "B", "N", "B", "B", "N", "N", "N", "N", "N", "B", "B", "B", "B", "B", "B", "B", "N", "N", "N", "N", "N", "N", "La", "Mg", "La", "Mg", "Mg", "Mg", "Mg", "Mg", "La", "La", "Mg", "Mg", "Mg", "Mg", "Mg", "Mg", "La", "La", "Mg", "Mg"], "cartesian_positions_angstrom": [[3.831, 2.575, -14.423], [1.276, 5.335, -14.411], [3.831, 8.002, -14.312], [1.276, 10.48, -14.19], [3.831, 5.241, -12.874], [3.832, -0.039, -12.798], [1.276, 2.925, -11.918], [1.277, 7.37, -11.723], [1.277, 10.759, -11.075], [0.006, 2.699, -9.581], [2.536, 6.299, -9.584], [0.02, 6.298, -9.583], [2.547, 2.699, -9.58], [0.002, 9.867, -9.568], [2.551, 9.867, -9.569], [1.277, 1.829, -9.567], [3.832, 2.026, -9.41], [1.278, 5.61, -9.3], [3.832, 5.584, -9.441], [1.277, 9.04, -9.479], [3.832, 9.227, -9.36], [3.832, 0.903, -8.353], [3.833, 4.528, -8.347], [2.553, 3.621, -8.358], [0.002, 3.62, -8.358], [1.277, 4.512, -8.314], [1.278, 0.877, -8.314], [3.833, 8.119, -8.316], [0.006, 0.007, -8.333], [2.548, 0.006, -8.334], [2.548, 7.242, -8.3], [1.277, 8.105, -8.267], [0.007, 7.242, -8.3], [2.556, 2.713, -7.038], [-0.0, 2.714, -7.036], [-0.003, 9.938, -7.019], [2.559, 6.323, -7.013], [2.557, 9.938, -7.018], [1.278, 1.803, -7.04], [-0.005, 6.322, -7.012], [3.833, 1.816, -7.028], [3.832, 5.421, -7.017], [1.278, 5.427, -6.991], [3.832, 9.046, -6.999], [1.277, 9.037, -7.006], [3.833, 0.906, -5.753], [1.278, 0.906, -5.748], [-0.002, 3.606, -5.757], [2.557, 3.606, -5.759], [3.832, 4.514, -5.755], [2.556, 7.227, -5.737], [1.278, 4.511, -5.748], [0.002, 0.004, -5.75], [3.832, 8.131, -5.741], [2.554, 0.004, -5.75], [-0.001, 7.228, -5.738], [1.278, 8.128, -5.735], [2.556, 6.32, -4.467], [0.001, 2.71, -4.473], [2.554, 2.711, -4.474], [1.278, 1.806, -4.472], [3.832, 1.809, -4.472], [0.001, 9.939, -4.468], [3.833, 5.416, -4.47], [2.553, 9.939, -4.468], [1.278, 5.416, -4.467], [5.11, 6.321, -4.468], [3.832, 9.039, -4.464], [1.277, 9.034, -4.466], [3.832, 4.517, -3.194], [3.832, 8.13, -3.194], [3.832, 0.903, -3.194], [1.278, 4.517, -3.194], [1.278, 8.13, -3.194], [1.278, 0.903, -3.194], [0.0, 7.227, -3.194], [0.0, 0.0, -3.194], [0.0, 3.613, -3.194], [2.555, 7.227, -3.194], [2.555, 0.0, -3.194], [2.555, 3.613, -3.194], [0.0, 6.323, -1.916], [0.0, 9.936, -1.916], [0.0, 2.71, -1.916], [2.555, 6.323, -1.916], [2.555, 9.936, -1.916], [2.555, 2.71, -1.916], [1.278, 9.033, -1.916], [1.278, 1.807, -1.916], [1.278, 5.42, -1.916], [3.832, 9.033, -1.916], [3.832, 1.807, -1.916], [3.832, 5.42, -1.916], [1.278, 8.13, -0.639], [1.278, 0.903, -0.639], [1.278, 4.517, -0.639], [3.832, 8.13, -0.639], [3.832, 0.903, -0.639], [3.832, 4.517, -0.639], [2.555, 0.0, -0.639], [2.555, 3.613, -0.639], [2.555, 7.227, -0.639], [5.11, 0.0, -0.639], [5.11, 3.613, -0.639], [5.11, 7.227, -0.639], [2.555, 9.936, 0.639], [2.555, 2.71, 0.639], [2.555, 6.323, 0.639], [0.0, 9.936, 0.639], [0.0, 2.71, 0.639], [0.0, 6.323, 0.639], [3.832, 1.807, 0.639], [3.832, 5.42, 0.639], [3.832, 9.033, 0.639], [1.278, 1.807, 0.639], [1.278, 5.42, 0.639], [1.278, 9.033, 0.639], [3.832, 0.903, 1.916], [3.832, 4.517, 1.916], [3.832, 8.13, 1.916], [1.278, 0.903, 1.916], [1.278, 4.517, 1.916], [1.278, 8.13, 1.916], [0.0, 3.613, 1.916], [0.0, 7.227, 1.916], [0.0, 0.0, 1.916], [2.555, 3.613, 1.916], [2.555, 7.227, 1.916], [2.555, 0.0, 1.916], [0.0, 2.71, 3.194], [0.0, 6.323, 3.194], [0.0, 9.936, 3.194], [2.555, 2.71, 3.194], [2.555, 6.323, 3.194], [2.555, 9.936, 3.194], [1.278, 5.42, 3.194], [1.278, 9.033, 3.194], [1.278, 1.807, 3.194], [3.832, 5.42, 3.194], [3.832, 9.033, 3.194], [3.832, 1.807, 3.194], [-0.0, 7.234, 4.461], [2.555, 7.232, 4.461], [3.832, 8.133, 4.465], [1.278, 8.132, 4.464], [2.555, 0.004, 4.474], [-0.001, 3.608, 4.469], [2.554, 3.609, 4.47], [1.275, 4.515, 4.467], [3.832, 0.904, 4.476], [3.833, 4.513, 4.466], [1.278, 0.906, 4.477], [0.0, 0.0, 4.478], [1.276, 5.42, 5.735], [5.11, 6.326, 5.736], [3.834, 9.046, 5.741], [3.833, 5.42, 5.733], [1.276, 9.045, 5.74], [2.554, 6.318, 5.733], [2.555, 2.708, 5.752], [2.554, 9.943, 5.752], [0.0, 9.94, 5.746], [-0.0, 2.707, 5.753], [3.833, 1.798, 5.768], [1.276, 1.798, 5.77], [5.109, 7.248, 6.984], [2.554, 7.236, 6.98], [2.554, 3.618, 7.009], [-0.001, 3.614, 7.001], [2.554, 0.02, 7.03], [3.819, 8.124, 7.007], [1.29, 8.124, 7.007], [1.274, 4.528, 7.011], [3.834, 4.528, 7.009], [3.832, 0.903, 7.052], [1.276, 0.902, 7.054], [-0.001, 10.83, 7.084], [3.849, 9.078, 8.289], [1.26, 9.077, 8.289], [0.0, 9.863, 8.27], [3.836, 5.435, 8.299], [1.274, 5.436, 8.3], [2.554, 2.738, 8.304], [2.555, 6.313, 8.301], [-0.001, 6.323, 8.299], [-0.001, 2.686, 8.315], [2.554, 9.948, 8.341], [3.837, 1.795, 8.389], [1.272, 1.795, 8.389], [-0.001, 3.761, 9.305], [2.555, 7.368, 9.366], [2.554, 3.796, 9.378], [5.11, 7.396, 9.356], [2.554, 0.266, 9.41], [3.852, 4.488, 9.556], [1.256, 4.487, 9.556], [3.833, 8.057, 9.618], [1.277, 8.057, 9.619], [3.754, 0.993, 9.671], [1.354, 0.993, 9.671], [-0.001, 10.311, 10.807], [2.553, 1.86, 11.363], [5.107, 5.182, 11.709], [2.551, 7.828, 11.908], [5.107, 2.21, 13.311], [2.553, 10.424, 13.46], [5.106, 8.006, 13.549], [2.552, 4.993, 13.62], [2.552, 7.701, 15.371], [2.552, 2.33, 15.302], [5.107, 10.504, 15.431], [5.107, 5.03, 15.416], [2.552, 10.451, 17.185], [2.552, 4.993, 17.234], [5.106, 7.773, 17.332], [5.107, 2.327, 17.335], [5.107, 5.05, 19.133], [5.107, 10.454, 19.143], [2.552, 7.768, 19.169], [2.552, 2.286, 19.189]]}}, {"contact_face": "(110)", "contact_strains_percent": [-3.7, -3.7], "area_angstrom2": 36.9, "formula": "B60La6Mg18N62", "electron_barrier_eV": 2.33, "hole_barrier_eV": 3.45, "interface_energy_J_per_m2": 2.44, "k_mesh": [6, 4, 1], "largest_force_eV_per_angstrom": 0.293, "relaxation_settled": true, "thickest_mixed_layer_angstrom": 0.0, "contact_atoms": 24, "contact_atoms_over_3.6_angstrom_from_the_semiconductors": 16, "structure_from_the_learned_potential": {"lattice_angstrom": [[5.11, 0.0, 0.0], [0.0, 7.227, 0.0], [0.969, -0.002, 36.346]], "species": ["Mg", "Mg", "Mg", "La", "Mg", "La", "Mg", "Mg", "N", "B", "N", "N", "N", "N", "B", "B", "B", "N", "N", "B", "B", "B", "N", "N", "B", "B", "N", "N", "N", "N", "B", "B", "B", "N", "N", "B", "B", "B", "N", "B", "N", "N", "N", "N", "N", "B", "B", "B", "B", "N", "N", "N", "N", "B", "B", "B", "B", "N", "N", "N", "N", "B", "B", "B", "B", "N", "N", "N", "N", "B", "B", "B", "B", "N", "N", "N", "N", "B", "B", "B", "B", "N", "N", "N", "N", "B", "B", "B", "B", "B", "N", "B", "N", "B", "N", "N", "B", "B", "B", "N", "B", "N", "B", "N", "N", "B", "B", "B", "N", "N", "N", "N", "B", "N", "N", "B", "B", "B", "B", "N", "N", "B", "B", "B", "N", "N", "N", "N", "B", "N", "Mg", "Mg", "La", "Mg", "La", "Mg", "Mg", "Mg", "La", "Mg", "Mg", "Mg", "La", "Mg", "Mg", "Mg"], "cartesian_positions_angstrom": [[2.034, 3.065, -13.594], [4.586, 4.738, -13.516], [4.585, 1.401, -13.492], [2.023, 6.688, -13.367], [4.578, 6.669, -11.237], [4.597, 3.09, -10.606], [2.05, 5.1, -10.327], [2.075, 1.114, -10.322], [2.434, 3.053, -9.89], [2.528, 3.594, -8.438], [3.84, 0.779, -8.343], [1.285, 0.759, -8.328], [1.264, 4.508, -8.291], [3.834, 4.461, -8.308], [5.11, 0.114, -8.053], [2.571, 0.11, -8.028], [-0.002, 3.823, -8.034], [2.551, 2.66, -7.095], [0.004, 2.67, -7.066], [3.824, 1.802, -7.04], [1.29, 1.801, -7.03], [3.831, 5.382, -7.036], [5.108, 6.283, -7.023], [2.56, 6.271, -7.023], [1.278, 5.395, -7.018], [2.554, 3.584, -5.763], [3.829, 4.493, -5.751], [1.282, 0.889, -5.752], [3.833, 0.9, -5.749], [1.275, 4.489, -5.747], [5.108, -0.0, -5.713], [2.563, -0.006, -5.703], [5.105, 3.6, -5.706], [2.553, 2.699, -4.48], [2.555, 6.309, -4.468], [1.282, 1.802, -4.463], [1.276, 5.409, -4.466], [3.833, 5.408, -4.463], [5.107, 6.315, -4.474], [3.828, 1.806, -4.46], [0.0, 2.694, -4.467], [3.832, 4.517, -3.194], [3.832, 0.903, -3.194], [1.278, 4.517, -3.194], [1.278, 0.903, -3.194], [0.0, 0.0, -3.194], [0.0, 3.613, -3.194], [2.555, 0.0, -3.194], [2.555, 3.613, -3.194], [0.0, 6.323, -1.916], [0.0, 2.71, -1.916], [2.555, 6.323, -1.916], [2.555, 2.71, -1.916], [1.278, 1.807, -1.916], [1.278, 5.42, -1.916], [3.832, 1.807, -1.916], [3.832, 5.42, -1.916], [1.278, 0.903, -0.639], [1.278, 4.517, -0.639], [3.832, 0.903, -0.639], [3.832, 4.517, -0.639], [2.555, 3.613, -0.639], [2.555, 7.227, -0.639], [5.11, 3.613, -0.639], [5.11, 7.227, -0.639], [2.555, 2.71, 0.639], [2.555, 6.323, 0.639], [0.0, 2.71, 0.639], [0.0, 6.323, 0.639], [3.832, 5.42, 0.639], [3.832, 1.807, 0.639], [1.278, 5.42, 0.639], [1.278, 1.807, 0.639], [3.832, 4.517, 1.916], [3.832, 0.903, 1.916], [1.278, 4.517, 1.916], [1.278, 0.903, 1.916], [0.0, 0.0, 1.916], [0.0, 3.613, 1.916], [2.555, 0.0, 1.916], [2.555, 3.613, 1.916], [0.0, 6.323, 3.194], [0.0, 2.71, 3.194], [2.555, 6.323, 3.194], [2.555, 2.71, 3.194], [1.278, 1.807, 3.194], [1.278, 5.42, 3.194], [3.832, 1.807, 3.194], [3.832, 5.42, 3.194], [2.555, -0.002, 4.459], [3.828, 4.509, 4.469], [2.551, 3.612, 4.46], [1.276, 0.895, 4.468], [5.108, 3.614, 4.457], [3.831, 0.896, 4.471], [1.274, 4.51, 4.467], [5.109, -0.004, 4.469], [3.838, 5.415, 5.734], [1.276, 1.796, 5.731], [2.552, 2.7, 5.739], [3.828, 1.795, 5.737], [2.556, 6.308, 5.736], [1.276, 5.414, 5.731], [-0.004, 2.694, 5.731], [0.001, 6.312, 5.754], [5.109, 3.606, 6.964], [2.551, -0.009, 6.97], [2.558, 3.609, 6.978], [3.829, 0.875, 7.022], [1.277, 4.503, 7.024], [1.274, 0.882, 7.017], [3.834, 4.506, 7.024], [5.11, -0.023, 7.031], [2.552, 2.669, 8.293], [5.104, 2.664, 8.293], [1.271, 1.786, 8.288], [1.265, 5.418, 8.301], [3.834, 1.777, 8.299], [3.838, 5.425, 8.306], [2.546, 6.292, 8.332], [0.004, 6.278, 8.358], [2.554, 0.226, 9.294], [5.096, 3.73, 9.294], [2.551, 3.734, 9.317], [3.828, 0.865, 9.573], [1.293, 0.91, 9.569], [1.268, 4.384, 9.603], [3.823, 4.397, 9.607], [0.025, -0.003, 9.701], [0.098, 6.682, 11.153], [0.427, 4.737, 11.584], [0.448, 1.498, 11.593], [3.018, 6.712, 11.861], [3.026, 3.058, 12.514], [0.463, 3.08, 14.641], [3.015, 5.02, 14.754], [3.014, 1.126, 14.783], [0.456, 6.679, 14.865], [3.009, 6.67, 17.488], [0.457, 4.79, 17.429], [0.458, 1.332, 17.416], [3.012, 3.058, 17.444], [0.453, 3.057, 20.125], [3.008, 1.174, 20.189], [3.008, 4.945, 20.2], [0.452, 6.671, 20.17]]}, "structure_relaxed_in_r2scan": {"lattice_angstrom": [[5.11, 0.0, 0.0], [0.0, 7.227, 0.0], [1.092, -0.008, 36.394]], "species": ["Mg", "Mg", "Mg", "La", "Mg", "La", "Mg", "Mg", "N", "B", "N", "N", "N", "N", "B", "B", "B", "N", "N", "B", "B", "B", "N", "N", "B", "B", "N", "N", "N", "N", "B", "B", "B", "N", "N", "B", "B", "B", "N", "B", "N", "N", "N", "N", "N", "B", "B", "B", "B", "N", "N", "N", "N", "B", "B", "B", "B", "N", "N", "N", "N", "B", "B", "B", "B", "N", "N", "N", "N", "B", "B", "B", "B", "N", "N", "N", "N", "B", "B", "B", "B", "N", "N", "N", "N", "B", "B", "B", "B", "B", "N", "B", "N", "B", "N", "N", "B", "B", "B", "N", "B", "N", "B", "N", "N", "B", "B", "B", "N", "N", "N", "N", "B", "N", "N", "B", "B", "B", "B", "N", "N", "B", "B", "B", "N", "N", "N", "N", "B", "N", "Mg", "Mg", "La", "Mg", "La", "Mg", "Mg", "Mg", "La", "Mg", "Mg", "Mg", "La", "Mg", "Mg", "Mg"], "cartesian_positions_angstrom": [[1.903, 3.109, -13.556], [4.44, 4.807, -13.667], [4.438, 1.418, -13.634], [1.871, 6.729, -13.295], [4.416, 6.735, -11.235], [4.43, 3.156, -10.738], [1.903, 5.158, -10.285], [1.914, 1.178, -10.354], [2.365, 3.096, -9.831], [2.51, 3.644, -8.424], [3.857, 0.836, -8.307], [1.292, 0.816, -8.297], [1.262, 4.556, -8.262], [3.837, 4.493, -8.302], [5.118, 0.146, -8.067], [2.582, 0.119, -8.104], [0.0, 3.862, -8.042], [2.555, 2.691, -7.071], [0.009, 2.706, -7.056], [3.826, 1.829, -7.068], [1.3, 1.825, -7.058], [3.826, 5.411, -7.064], [5.105, 6.315, -7.013], [2.562, 6.308, -7.027], [1.281, 5.436, -7.035], [2.555, 3.608, -5.775], [3.829, 4.516, -5.745], [1.276, 0.907, -5.743], [3.835, 0.913, -5.741], [1.283, 4.52, -5.738], [5.105, 0.009, -5.722], [2.562, 0.01, -5.729], [5.112, 3.63, -5.723], [2.556, 2.709, -4.475], [2.558, 6.323, -4.468], [1.281, 1.81, -4.472], [1.28, 5.418, -4.47], [3.833, 5.417, -4.473], [5.11, 6.322, -4.464], [3.828, 1.808, -4.474], [-0.003, 2.707, -4.468], [3.832, 4.517, -3.194], [3.832, 0.903, -3.194], [1.278, 4.517, -3.194], [1.278, 0.903, -3.194], [0.0, 0.0, -3.194], [0.0, 3.613, -3.194], [2.555, 0.0, -3.194], [2.555, 3.613, -3.194], [0.0, 6.323, -1.916], [0.0, 2.71, -1.916], [2.555, 6.323, -1.916], [2.555, 2.71, -1.916], [1.278, 1.807, -1.916], [1.278, 5.42, -1.916], [3.832, 1.807, -1.916], [3.832, 5.42, -1.916], [1.278, 0.903, -0.639], [1.278, 4.517, -0.639], [3.832, 0.903, -0.639], [3.832, 4.517, -0.639], [2.555, 3.613, -0.639], [2.555, 7.227, -0.639], [5.11, 3.613, -0.639], [5.11, 7.227, -0.639], [2.555, 2.71, 0.639], [2.555, 6.323, 0.639], [0.0, 2.71, 0.639], [0.0, 6.323, 0.639], [3.832, 5.42, 0.639], [3.832, 1.807, 0.639], [1.278, 5.42, 0.639], [1.278, 1.807, 0.639], [3.832, 4.517, 1.916], [3.832, 0.903, 1.916], [1.278, 4.517, 1.916], [1.278, 0.903, 1.916], [0.0, 0.0, 1.916], [0.0, 3.613, 1.916], [2.555, 0.0, 1.916], [2.555, 3.613, 1.916], [0.0, 6.323, 3.194], [0.0, 2.71, 3.194], [2.555, 6.323, 3.194], [2.555, 2.71, 3.194], [1.278, 1.807, 3.194], [1.278, 5.42, 3.194], [3.832, 1.807, 3.194], [3.832, 5.42, 3.194], [2.552, 0.004, 4.468], [3.828, 4.516, 4.468], [2.553, 3.613, 4.465], [1.276, 0.907, 4.465], [5.109, 3.618, 4.466], [3.828, 0.907, 4.466], [1.279, 4.518, 4.469], [5.107, 0.004, 4.475], [3.83, 5.423, 5.749], [1.268, 1.806, 5.744], [2.55, 2.709, 5.739], [3.829, 1.802, 5.748], [2.55, 6.324, 5.743], [1.271, 5.422, 5.749], [-0.009, 2.714, 5.742], [-0.004, 6.322, 5.751], [5.096, 3.627, 7.002], [2.545, 0.011, 7.002], [2.552, 3.624, 6.998], [3.829, 0.898, 7.02], [1.272, 4.521, 7.021], [1.268, 0.907, 7.011], [3.822, 4.528, 7.02], [5.107, -0.008, 7.051], [2.558, 2.703, 8.287], [5.095, 2.694, 8.299], [1.271, 1.826, 8.307], [1.249, 5.437, 8.339], [3.833, 1.795, 8.339], [3.831, 5.443, 8.344], [2.541, 6.315, 8.332], [-0.009, 6.303, 8.348], [2.545, 0.24, 9.322], [5.077, 3.732, 9.377], [2.542, 3.766, 9.337], [3.816, 0.878, 9.577], [1.283, 0.939, 9.536], [1.257, 4.427, 9.576], [3.804, 4.452, 9.582], [0.032, 0.027, 9.7], [0.174, 6.71, 11.107], [0.613, 4.789, 11.631], [0.625, 1.542, 11.561], [3.207, 6.761, 12.002], [3.215, 3.117, 12.508], [0.639, 3.112, 14.568], [3.178, 5.03, 14.896], [3.176, 1.185, 14.928], [0.602, 6.717, 14.816], [3.049, 6.708, 17.647], [0.495, 4.87, 17.325], [0.496, 1.327, 17.322], [3.059, 3.1, 17.49], [0.508, 3.092, 20.009], [3.061, 1.253, 20.336], [3.061, 4.94, 20.335], [0.498, 6.712, 20.167]]}}], "notes_on_the_results": {"notes": ["the search could add or remove atoms at the chemical potentials given, as if from a reservoir, and the interface energy includes what that gained; had the two crystals been their only source, with pure elements left over, the same cells would give 2.98 J/m², or less if those elements reacted in turn"]}, "run_times": ["structure search with the learned potential PET-MAD, 3 runs (146 to 220 atoms): 613 to 1,006 s each on 16 vCPUs (AMD EPYC).", "r²SCAN relaxation in our DFT code, 3 runs (146 to 220 atoms): 353 to 831 s each on 16 vCPUs (Intel Xeon).", "r²SCAN single point in our DFT code (220 atoms): 936 s on 16 vCPUs (Intel Xeon).", "r²SCAN single point in our DFT code, 2 runs (146 to 220 atoms): 106 to 318 s each on 16 vCPUs (Intel Xeon)."]}